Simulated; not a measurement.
{"series": "Cu on W's site in different crystals", "what_changes": "the host, in order of its band gap", "about": "These values are gathered from the members' own records, and the series may have further members that aren't given here. A pair of members is compared in the methods that have both. The methods disagree on it if two put it in opposite orders, each by more than any stated margin, and it's otherwise too close to tell if one is within that margin. Signs are counted likewise. A percentage is null where the mean size is within the margin. Agreement between methods doesn't show that they're right.", "quantities": [{"quantity": "the acceptor level, at which it turns negative, in eV above the valence-band top", "methods_and_checks": ["Each member is one guest atom in a supercell at one k-point, corrected for the cell's size, and usually by a larger cell in r²SCAN, which in narrow gaps has four. With VASP its structures were searched for in PBEsol and relaxed in r²SCAN, with rVV10 where that is named. The hybrids HSE06 and DD-RSH-CAM, in our DFT code, start mainly from those and from each other's, and r²SCAN's levels are set against HSE06's band edges, so the three aren't independent. Spin–orbit coupling is left out. Where an element has several sites, members may be on different ones. A value that isn't settled is left out, and the members' own records have further doubts. On 104 measured levels r²SCAN was 14% of the gap off on average, which passed our mark. It missed on 3d metals on a site and in Ge. On 105 measured levels HSE06 was 13% of the gap off on average, which passed our mark. It missed on 3d metals on a site, on interstitials and in Ge. On 98 measured levels DD-RSH-CAM was 16% of the gap off on average, which passed our mark. It missed on 3d metals on a site, on interstitials, in Ge, on single acceptors, on interstitial hydrogen and on 3d metals. The tests of the method as it's run here weren't blind: the calculation, and our rules for which values count, were refined after results on those cases had been seen, though nothing was fitted to them. In earlier blind tests against measurement, all three passed our mark on hydrogen and missed it on single donors, and r²SCAN passed it on 3d metals and missed it on single acceptors. A level in the gap is never negative, so the tally of signs says nothing here."], "members": [{"member": "WSe2 (P6_3/mmc)", "r²SCAN+rVV10": 0.6, "HSE06": 0.51, "DD-RSH-CAM": 0.49}, {"member": "WS2 (P6_3/mmc)", "r²SCAN+rVV10": 0.62, "HSE06": 0.54, "DD-RSH-CAM": 0.49}], "agreement": {"margin": 0.05, "all methods": {"on_each_member's_sign": {"agree": 2, "disagree": 0}, "on_each_pair's_order": {"agree": 0, "disagree": 0, "too_close_to_tell": 1}}, "HSE06 against r²SCAN+rVV10": {"on_each_member's_sign": {"agree": 2, "disagree": 0}, "on_each_pair's_order": {"agree": 0, "disagree": 0, "too_close_to_tell": 1}, "mean_difference": -0.085, "mean_absolute_difference_as_percent_of_the_mean_size": 13.9, "mean_absolute_difference_in_changes_between_members_as_percent_of_their_mean_size": null}, "DD-RSH-CAM against r²SCAN+rVV10": {"on_each_member's_sign": {"agree": 2, "disagree": 0}, "on_each_pair's_order": {"agree": 0, "disagree": 0, "too_close_to_tell": 1}, "mean_difference": -0.12, "mean_absolute_difference_as_percent_of_the_mean_size": 19.7, "mean_absolute_difference_in_changes_between_members_as_percent_of_their_mean_size": null}}}, {"quantity": "formation energy from the elements at 0 K, with the Fermi level in mid-gap, in eV", "methods_and_checks": ["The guest comes from its element at 0 K, and any atom that it replaces returns to its own, so no compound limits their chemical potentials. The Fermi level is in the middle of HSE06's gap, and each method has its own lowest charge there. The elements have r²SCAN's structures and magnetic orders in each method, but for weak moments and moves worth under 0.05 eV, and any change that r²SCAN found in a larger supercell is added in each. Unless it's noted otherwise, the r²SCAN and rev-vdW-DF2 values are VASP's, shifted by our DFT code's difference from it on single points in r²SCAN. The HSE06 value comes from the same code and supercells as its levels, with no dispersion forces. The rev-vdW-DF2 value comes from single points in VASP on r²SCAN's structures and spins, at each charge within 0.5 eV of the lowest in r²SCAN. HSE06's and rev-vdW-DF2's formation energies haven't been checked against measurements."], "members": [{"member": "WSe2 (P6_3/mmc)", "note": "HSE06's value rests on elemental W, and a hybrid is poorly suited to a metal with partly filled d bands.", "r²SCAN+rVV10": 4.44, "HSE06": 4.66, "rev-vdW-DF2": 4.31}, {"member": "WS2 (P6_3/mmc)", "note": "HSE06's value rests on elemental W, and a hybrid is poorly suited to a metal with partly filled d bands.", "r²SCAN+rVV10": 5.5, "HSE06": 5.81, "rev-vdW-DF2": 5.32}], "agreement": {"margin": 0.1, "all methods": {"on_each_member's_sign": {"agree": 2, "disagree": 0}, "on_each_pair's_order": {"agree": 1, "disagree": 0}}, "HSE06 against r²SCAN+rVV10": {"on_each_member's_sign": {"agree": 2, "disagree": 0}, "on_each_pair's_order": {"agree": 1, "disagree": 0}, "mean_difference": 0.265, "mean_absolute_difference_as_percent_of_the_mean_size": 5.3, "mean_absolute_difference_in_changes_between_members_as_percent_of_their_mean_size": 8.5}, "rev-vdW-DF2 against r²SCAN+rVV10": {"on_each_member's_sign": {"agree": 2, "disagree": 0}, "on_each_pair's_order": {"agree": 1, "disagree": 0}, "mean_difference": -0.155, "mean_absolute_difference_as_percent_of_the_mean_size": 3.1, "mean_absolute_difference_in_changes_between_members_as_percent_of_their_mean_size": 4.7}}}]}